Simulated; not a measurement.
{"reaction": "[RuF(OH)₃(H₂O)₂] + HF ⇌ [RuF₂(OH)₂(H₂O)₂] + H₂O", "what": "Exchange of hydroxide, oxide or water for HF, to give Ru(IV) with 2 × fluoride, at a net charge of 0", "ligand": {"name": "fluoride", "as_a_neutral_molecule": "HF", "SMILES_without_its_movable_protons,_and_with_its_donors_numbered": "[F-:1]"}, "about": "An equilibrium in water at 25 °C and infinite dilution, of the sort that decides what wet etches, cleans and polishes dissolve and keep in solution. A complex here has one central atom, and is given in its lowest form found, with whatever number of bound waters that has. Ions and ligands are crossed to fill series, so many of these species would really precipitate, polymerise or react further, or form too slowly to be seen, and none of that is considered.", "series": ["Exchange of hydroxide, oxide or water for HF, to give M(IV) with 2 × fluoride, at a net charge of 0", "Exchange of hydroxide, oxide or water for L, with a charge of 0, to give Ru(IV) with 2 × L, at a net charge of 0", "Exchange of hydroxide, oxide or water for HF, to give Ru(IV) with n × fluoride, at a net charge of 0", "Exchange of hydroxide, oxide or water for HF, to give Ru(IV) with 2 × fluoride, at a net charge of q"], "method": {"solvent": "There are two models of the water, both inside a continuum. The fuller one gives each solute 12 explicit outer waters, beyond any that are bound to its centre. The other has no outer waters. The continuum has no hydrogen bonds, and hydrates small or highly charged ions too weakly, so without outer waters a reaction that neutralises charge is often too favourable by many powers of ten.", "structures": "The learned potential OrbMol-v2, with a cheap continuum and corrections from DFT, searched the number of bound waters, the donors, the protons' places, the shape and the conformation. The lowest forms were then relaxed in B3LYP-D4 by PySCF, in C-PCM water with SMD's radii, with def2-SVP on H to F, def2-TZVP on heavier atoms (less the main groups' f functions), and diffuse functions on N, chalcogens and halogens. They were ranked by their free energy in ωB97M-V, the main method, less 8 kJ/mol for each bound water, which is our estimate of its gain from outer waters. The lowest was given outer waters, as were any close second and any likely form with one or two more bound waters, which may last only among outer ones. The lowest of those was then taken, by that method and the potential's vibrations, or by DFT's own where those were in doubt. It's used in every method. The model with no outer waters uses the form from which that cluster was begun, which needn't be its own lowest. Except under its clusters, a species is described below as it is with no outer waters.", "outer_waters": "The learned potential searched about 250 arrangements of the outer waters on that form, and B3LYP-D4 relaxed the whole of the likeliest cluster in which the solute keeps its protons and ligands. Its vibrations are from one-sided differences of DFT's forces, less the potential's estimate of their anharmonic error. A solute X has the chemical potential of X(H₂O)₁₂, less that of (H₂O)₁₂ at a twelfth of the liquid's concentration. One minimum so stands for the liquid's many arrangements. Bound waters may come off as it relaxes, which leaves more than 12 outer ones, and those further ones are subtracted at water's own chemical potential. The solute's conformation isn't searched again among the waters, so it may keep an inner hydrogen bond that they would really open. A free ligand, or an ion with only water's ligands, usually has the mean of two or three independent searches. Any CCSD(T) value with outer waters is ωB97M-V's, plus what CCSD(T) changes in the reaction without them, in which each proton is for this counted as H₃O⁺ less H₂O. There is none if a species has another form among the waters.", "free_energies": "All methods share the terms for nuclear motion: a rigid rotor with B3LYP-D4's unscaled harmonic vibrations, from differences of its forces, with Grimme's free-rotor entropy for modes under about 100 cm⁻¹. Small imaginary wavenumbers, which waters' nearly free turns often give, count as real. The terms include the spin's multiplicity and the symmetry number, which for a complex and its clusters is that of its donors on the nearest ideal polyhedron, halved if it's chiral and its ligand isn't. A linear complex has the whole molecule's, if that is larger. Other forms, conformers and orbital degeneracy aren't counted. Solutes are at 1 mol/L, and water is the pure liquid.", "energies": "Final energies are single points by PySCF, in the def2-TZVPD basis with density fitting, in SMD's continuum of water at 25 °C, with SMD18's radii for Br and I and at least 2 Å for each metal. Elements past Kr have def2's scalar-relativistic core potentials, and there is no other relativity, no spin–orbit coupling and no counterpoise correction. The second continuum is C-PCM, with 1.2 times the van der Waals radii (1.32 Å for H, and at least 2.4 Å for metals) and no surface tensions. The values in a vacuum are on the same structures. There most ions with two or more negative charges don't bind their last electrons, which only the basis holds in. Open shells are unrestricted. Several fillings of the centre's open shell were tried where its levels lie close.", "water": "With outer waters, a water molecule's chemical potential is the step from (H₂O)₁₂ to (H₂O)₁₃, by the means of about 16 searches of each. Without them, it's that of one molecule in the continuum, at 55.34 mol/L.", "properties": "Charges, spins and Wiberg's bond orders are of ωB97M-V's orbitals in SMD, in intrinsic atomic orbitals that are built on the free atoms' Hartree–Fock orbitals. The frontier levels are that calculation's too, where the lowest empty one is often a diffuse state, and the dipole is about the centre of mass.", "tests": "Of 464 species that were searched again with twice the starts, 13 came out over 14 kJ/mol lower with outer waters, which is 2.5 powers of ten in a constant, and 13 as much higher. The largest fall was 25 kJ/mol. Of 925 searches of outer waters on ions that had several, 1 ended over 25 kJ/mol above their middle one, or the lower of two. Such a stray is left out, but wouldn't be noticed in a complex with a ligand, which nearly always has only one. In 189 reactions with no outer waters, ωB97M-V/def2-QZVPPD was 2.9 kJ/mol from the main method on average (4.2% of their free energies' mean size). In 189 reactions with no outer waters, ωB97M-V by Psi4 was 0.9 kJ/mol from the main method on average (1.3% of their free energies' mean size).", "runs": "The runs below include those on rival forms, whose warnings needn't apply to the forms that are used."}, "results": [{"model": "with 12 outer waters", "equation": "[RuF(OH)₃(H₂O)₂] + HF ⇌ [RuF₂(OH)₂(H₂O)₂] + H₂O", "known_error": "We found too few measured constants of this sort to check it. As a rough guide, this is the check of our binding constants. Against 553 binding constants that were measured, or follow from measured constants, ωB97M-V's values with 12 outer waters were 2.5 powers of ten off on average (50% of their mean size), with a mean error of +1.8.", "scatter": "Independent searches of one solute's outer waters scatter by about 6 kJ/mol, which here is a standard deviation of about 1.5 in the value.", "log₁₀ K of exchange": {"ωB97M-V": 1.0, "PBE0-D3(BJ)": 0.8, "r²SCAN-D4": 0.2}, "agreement": "The 3 methods agree in sign, and span 0.8, or 80% of ωB97M-V's value. They share the structures and the model of the water, whose errors aren't in that spread."}, {"model": "with no outer waters", "equation": "[RuF(OH)₃(H₂O)₂] + HF ⇌ [RuF₂(OH)₂(H₂O)₂] + H₂O", "known_error": "We found too few measured constants of this sort to check it. As a rough guide, this is the check of our binding constants. Against 553 binding constants that were measured, or follow from measured constants, ωB97M-V's values with no outer waters were 9.3 powers of ten off on average (185% of their mean size), with a mean error of +9.3.", "log₁₀ K of exchange": {"ωB97M-V": 4.3, "PBE0-D3(BJ)": 4.0, "r²SCAN-D4": 4.7, "LC-ωPBE-D3(BJ)": 4.8}, "agreement": "The 4 methods agree in sign, and span 0.8, or 19% of ωB97M-V's value. They share the structures and the model of the water, whose errors aren't in that spread.", "in_another_continuum": {"ωB97M-V in C-PCM": 3.6}}], "free_energy's_parts_kJ_per_mol": {"ωB97M-V energy in a vacuum": -21.9, "ωB97M-V SMD solvation": -20.4, "B3LYP-D4 nuclear motion, with spin and symmetry": 17.8, "total with no outer waters": -24.5, "ωB97M-V change to the model with outer waters": 19.0, "total with 12 outer waters": -5.5}, "species": [{"species": "[RuF(OH)₃(H₂O)₂]", "spin": "triplet", "spins_tried": ["triplet", "singlet"], "ωB97M-V_⟨S²⟩": 2.009, "coordination_number": 6, "shape": "octahedral", "opposite_each_other": ["F and OH", "H₂O and OH", "H₂O and OH"], "bonds_to_the_centre": [{"donor": "F", "B3LYP-D4_lengths_Å": [1.954], "ωB97M-V_bond_orders": [0.46]}, {"donor": "OH", "B3LYP-D4_lengths_Å": [1.916, 1.921, 1.925], "ωB97M-V_bond_orders": [0.71, 0.74, 0.72]}, {"donor": "H₂O", "B3LYP-D4_lengths_Å": [2.143, 2.169], "ωB97M-V_bond_orders": [0.25, 0.24]}], "ωB97M-V_charges_e": {"Ru": 1.7, "F": -0.66, "H₂O, on average": 0.17, "OH, on average": -0.46}, "ωB97M-V_spin_on_the_centre": 1.63, "most_positive_proton": {"on": "O", "ωB97M-V_charge_e": 0.444, "B3LYP-D4_bond_length_Å": 0.973}, "ωB97M-V_levels_eV": {"highest filled": -9.724, "lowest empty": -0.891}, "ωB97M-V_dipole_D": 10.07, "ωB97M-V_SMD_solvation_energy_kJ_per_mol": -178.9, "B3LYP-D4_zero_point_energy_kJ_per_mol": 243.9, "symmetry_number": 1, "searched": {"relaxations by the learned potential": 264, "constitutions ranked by DFT": 11, "forms that DFT began to relax": 15}, "other_forms": [{"form": "[RuF(OH)₃(H₂O)]", "spin": "singlet", "shape": "trigonal bipyramidal", "donors": {"F": 1, "OH": 3, "H₂O": 1}, "free_energy_above_it_with_no_outer_waters_kJ_per_mol": {"ωB97M-V": 2.2, "PBE0-D3(BJ)": 7.0, "r²SCAN-D4": 20.8, "LC-ωPBE-D3(BJ)": 12.6}}, {"form": "[RuF(OH)₃(H₂O)₂]", "spin": "singlet", "shape": "octahedral", "donors": {"F": 1, "OH": 3, "H₂O": 2}, "free_energy_above_it_with_no_outer_waters_kJ_per_mol": {"ωB97M-V": 30.3, "PBE0-D3(BJ)": 42.0, "r²SCAN-D4": 44.2, "LC-ωPBE-D3(BJ)": 47.2}}], "its_clusters_with_outer_waters": [{"hydrogen_bonds_given_to_the_outer_waters": 5, "hydrogen_bonds_taken_from_them": 5, "ωB97M-V_charge_on_them_e": 0.08, "B3LYP-D4_bonds_to_the_centre_Å": {"F": [1.968], "OH": [1.917, 1.941, 1.945], "H₂O": [2.101, 2.11]}, "ωB97M-V_chemical_potential_less_that_with_no_outer_waters_kJ_per_mol": -28.6}]}, {"species": "HF", "spin": "singlet", "most_positive_proton": {"on": "F", "ωB97M-V_charge_e": 0.511, "B3LYP-D4_bond_length_Å": 0.936}, "ωB97M-V_most_negative_donor's_charge_e": -0.51, "ωB97M-V_levels_eV": {"highest filled": -14.327, "lowest empty": 2.126}, "ωB97M-V_dipole_D": 2.17, "ωB97M-V_SMD_solvation_energy_kJ_per_mol": -17.9, "B3LYP-D4_zero_point_energy_kJ_per_mol": 23.4, "symmetry_number": 1, "searched": {"relaxations by the learned potential": 88, "constitutions ranked by DFT": 1, "forms that DFT began to relax": 1}, "its_clusters_with_outer_waters": [{"hydrogen_bonds_given_to_the_outer_waters": 1, "hydrogen_bonds_taken_from_them": 2, "ωB97M-V_charge_on_them_e": 0.17, "ωB97M-V_chemical_potential_less_that_with_no_outer_waters_kJ_per_mol": -12.1}, {"hydrogen_bonds_given_to_the_outer_waters": 1, "hydrogen_bonds_taken_from_them": 1, "ωB97M-V_charge_on_them_e": 0.16, "ωB97M-V_chemical_potential_less_that_with_no_outer_waters_kJ_per_mol": -9.1}, {"hydrogen_bonds_given_to_the_outer_waters": 1, "hydrogen_bonds_taken_from_them": 2, "ωB97M-V_charge_on_them_e": 0.17, "ωB97M-V_chemical_potential_less_that_with_no_outer_waters_kJ_per_mol": -8.6}]}, {"species": "[RuF₂(OH)₂(H₂O)₂]", "spin": "triplet", "spins_tried": ["triplet", "singlet"], "ωB97M-V_⟨S²⟩": 2.009, "coordination_number": 6, "shape": "octahedral", "opposite_each_other": ["F and F", "H₂O and OH", "H₂O and OH"], "bonds_to_the_centre": [{"donor": "F", "B3LYP-D4_lengths_Å": [1.915, 1.916], "ωB97M-V_bond_orders": [0.54, 0.53]}, {"donor": "OH", "B3LYP-D4_lengths_Å": [1.911, 1.916], "ωB97M-V_bond_orders": [0.77, 0.76]}, {"donor": "H₂O", "B3LYP-D4_lengths_Å": [2.137, 2.141], "ωB97M-V_bond_orders": [0.26, 0.25]}], "ωB97M-V_charges_e": {"Ru": 1.74, "F, on average": -0.61, "H₂O, on average": 0.18, "OH, on average": -0.44}, "ωB97M-V_spin_on_the_centre": 1.61, "most_positive_proton": {"on": "O", "ωB97M-V_charge_e": 0.445, "B3LYP-D4_bond_length_Å": 0.973}, "ωB97M-V_levels_eV": {"highest filled": -10.059, "lowest empty": -1.029}, "ωB97M-V_dipole_D": 10.52, "ωB97M-V_SMD_solvation_energy_kJ_per_mol": -186.5, "B3LYP-D4_zero_point_energy_kJ_per_mol": 217.3, "symmetry_number": 2, "searched": {"relaxations by the learned potential": 264, "constitutions ranked by DFT": 25, "forms that DFT began to relax": 12}, "other_forms": [{"form": "[RuF₂(OH)₂(H₂O)₂]", "spin": "singlet", "shape": "octahedral", "donors": {"F": 2, "OH": 2, "H₂O": 2}, "free_energy_above_it_with_no_outer_waters_kJ_per_mol": {"ωB97M-V": 36.7, "PBE0-D3(BJ)": 50.9, "r²SCAN-D4": 53.9, "LC-ωPBE-D3(BJ)": 54.1}}], "B3LYP-D4_harmonic_wavenumbers_cm⁻¹": "148 152 170 183 199 203 215 228 243 255 280 359 365 366 401 511 517 527 542 610 637 728 751 977 1059 1592 1611 3717 3720 3722 3745 3793 3796", "B3LYP-D4_atoms_Å": "Ru 0.000 0.000 0.000; F -1.039 -0.063 -1.607; F 0.931 -0.170 1.667; O -1.804 -0.473 1.044; O 1.586 0.519 -0.941; O -0.389 1.847 0.298; O 0.373 -2.085 -0.316; H -1.814 -1.324 1.516; H 2.068 -0.258 -1.272; H 0.318 2.393 -0.091; H -2.092 0.200 1.687; H -0.059 -2.686 0.315; H 1.311 -2.343 -0.338", "its_clusters_with_outer_waters": [{"hydrogen_bonds_given_to_the_outer_waters": 5, "hydrogen_bonds_taken_from_them": 4, "ωB97M-V_charge_on_them_e": 0.14, "B3LYP-D4_bonds_to_the_centre_Å": {"F": [1.902, 1.931], "OH": [1.935, 1.947], "H₂O": [2.09, 2.094]}, "ωB97M-V_chemical_potential_less_that_with_no_outer_waters_kJ_per_mol": -28.6}], "the_first_cluster's_B3LYP-D4_atoms_Å": "Ru 0.000 0.000 0.000; F -1.253 -0.348 -1.427; F 1.175 0.195 1.483; O -1.528 -0.393 1.377; O 1.395 0.416 -1.274; O -0.510 1.878 0.060; O 0.518 -2.024 -0.048; H -1.707 -1.362 1.460; H 1.928 -0.364 -1.502; H 0.130 2.431 -0.440; H -2.419 0.055 1.207; H -0.181 -2.593 0.365; H 0.689 -2.392 -0.975; O -1.704 -3.070 1.042; H -2.287 -3.026 0.238; H -1.949 -3.862 1.543; O -3.751 2.911 2.601; H -4.091 3.091 3.491; H -2.758 2.906 2.675; O 1.565 3.082 -1.496; H 1.678 2.104 -1.582; H 1.243 3.376 -2.361; O -1.591 -3.857 -3.215; H -1.698 -4.812 -3.087; H -2.192 -3.438 -2.553; O -5.203 -0.979 -0.933; H -4.913 -0.488 -0.137; H -4.988 -0.353 -1.666; O -1.054 2.818 2.536; H -0.834 2.494 1.622; H -0.635 3.689 2.603; O -4.369 0.859 -2.843; H -3.754 0.445 -3.467; H -3.805 1.427 -2.265; O -2.942 2.393 -1.069; H -2.030 2.245 -0.713; H -3.272 3.223 -0.648; O -2.927 -2.465 -1.268; H -3.822 -2.052 -1.169; H -2.324 -1.693 -1.346; O -3.846 0.727 0.915; H -3.978 1.387 1.633; H -3.612 1.289 0.135; O -4.026 4.494 0.353; H -3.981 4.033 1.225; H -3.479 5.287 0.459; O 0.874 -2.940 -2.470; H 0.007 -3.323 -2.765; H 1.511 -3.668 -2.527"}], "run_times": ["a search by a learned potential (OrbMol-v2, with a cheap continuum), with single points and forces by B3LYP-D4 in C-PCM water in PySCF, 4 runs (14 to 16 atoms): 149 to 481 s each on 8 vCPUs (AMD EPYC).", "relaxation of the likeliest forms by B3LYP-D4 in C-PCM water, in PySCF, 5 runs (13 to 16 atoms): 172 to 805 s each on 8 vCPUs (AMD EPYC, Intel Xeon).", "a search by a learned potential (OrbMol-v2, with a cheap continuum), with single points by B3LYP-D4 in C-PCM water in PySCF, 2 runs (2 to 3 atoms): 18 to 21 s each on 8 vCPUs (AMD EPYC).", "relaxation of the likeliest forms by B3LYP-D4 in C-PCM water, in PySCF, 2 runs (2 to 3 atoms): 16 to 17 s each on 4 vCPUs (AMD EPYC).", "vibrations by B3LYP-D4 in C-PCM water, in PySCF, 3 runs (2 to 11 atoms): 5 to 277 s each on 4 vCPUs (AMD EPYC, Intel Xeon).", "def2-TZVPD single points in PySCF, in four functionals in SMD water, and in ωB97M-V also in C-PCM and a vacuum, 15 runs (2 to 14 atoms): 9 to 411 s each on 4 vCPUs (AMD EPYC, Intel Xeon).", "vibrations by B3LYP-D4 in C-PCM water, in PySCF, 5 runs (13 to 14 atoms): 136 to 263 s each on 16 vCPUs (AMD EPYC, Intel Xeon).", "a search of outer waters by a learned potential (OrbMol-v2, with a cheap continuum), 5 runs (38 to 50 atoms): 374 to 965 s each on 32 vCPUs (AMD EPYC, Intel Xeon).", "relaxation with outer waters by B3LYP-D4 in C-PCM water, in PySCF, 5 runs (38 to 50 atoms): 313 to 1,958 s each on 16 vCPUs (AMD EPYC, Intel Xeon).", "vibrations with outer waters by B3LYP-D4 in C-PCM water, in PySCF, 9 runs (38 to 50 atoms): 856 to 2,789 s each on 32 vCPUs (AMD EPYC, Intel Xeon).", "def2-TZVPD single points in PySCF, in three functionals in SMD water, 2 runs (49 to 50 atoms): 1,451 to 1,523 s each on 16 vCPUs (AMD EPYC, Intel Xeon).", "def2-TZVPD single points in PySCF, in three functionals in SMD water, 3 runs (38 atoms): 551 to 857 s each on 8 vCPUs (AMD EPYC, Intel Xeon)."]}